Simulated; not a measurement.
{"formula": "Y2NiRh4P3", "space_group": "P-4m2", "property": "orbital make-up of the electronic states", "method": {"name": "r²SCAN, with Löwdin's projections of the states", "program": "our DFT code", "known_error": "In our tests on 61 crystals, our DFT code and VASP agreed within 0.05 eV on a centre and 1 point on a share nine times in ten, but another choice of orbitals often changes a share by 10 to 60% of itself, and typically moves a centre by 0.1 eV, or by 0.3 for an early metal's d and 0.7 for a metal's p."}, "notes": ["Our DFT code projects the states on free atoms' orbitals, made orthogonal by Löwdin's method, and our own script averages over energy, so counts and shares are approximate.", "A shell's centre is the mean energy of the middle 80% of its filled states, over all its element's atoms, and its marks are the means around their 10% and 90% points. Its count includes its share of the bonds, so a formally empty shell has one too.", "Energies are from the Fermi level, and states are counted down to −12 eV, or −17 for Y 4d and P 3p. A shell may have gaps between its marks, so its centre is a mean and needn't be a level. Weight in a distant band can pull a mark far out, and the centre too.", "Densities of states are of both spins, and are converged to about 5%, except beside narrow peaks and in dips. Those at the Fermi level are averaged over about 0.1 eV, so beside a steep edge they take in its tail.", "The rest of the states lies in shells that aren't named, such as most elements' outer s, or in no orbital, as between the atoms. Most metals' empty p shells aren't projected on, so their neighbours' counts and shares take in part of that weight.", "The d shell of Y is wide enough to take in part of the neighbours' states, so its weight in the filled states and at the Fermi level can be too high.", "The remaining notes are on the crystal's structure and ground state.", "r²SCAN can give a metal moments that are too large, or that the real one lacks, and can choose the wrong order."], "caution": "The crystal's structure or ground state is in some doubt; see the notes after the results.", "structure": {"cell": {"a": 4.03, "c": 9.691}, "sites": [["Y", "2g", 0, 0.5, 0.2423], ["Ni", "1a", 0, 0, 0], ["Rh", "1c", 0.5, 0.5, 0.5], ["Rh", "1d", 0, 0, 0.5], ["Rh", "2g", 0, 0.5, 0.8714], ["P", "1b", 0.5, 0.5, 0], ["P", "2g", 0, 0.5, 0.6384]], "relaxed_in": "r²SCAN", "starting_structure": "a calculated one from the Alexandria database"}, "values": {"filled_shells": {"Y 4d": {"electrons_per_atom": 2.1, "centre_eV": -3.04, "lower_mark_eV": null, "upper_mark_eV": -0.5}, "Ni 3d": {"electrons_per_atom": 8.8, "centre_eV": -1.97, "lower_mark_eV": -4.0, "upper_mark_eV": -0.6}, "Rh 4d": {"electrons_per_atom": 8.2, "centre_eV": -3.5, "lower_mark_eV": -5.9, "upper_mark_eV": -1.4}, "P 3p": {"electrons_per_atom": 3.6, "centre_eV": -5.0, "lower_mark_eV": -6.7, "upper_mark_eV": -1.3}}, "states_at_the_fermi_level_per_eV_per_atom": 0.53, "mean_states_per_eV_per_atom_in_ranges_from_the_fermi_level": {"−1.5 to 0 eV": 0.72, "−0.3 to 0 eV": 0.46, "0 to 0.3 eV": 0.59, "0 to 1.5 eV": 0.5}, "shares_at_the_fermi_level_percent": {"Rh 4d": 40, "Ni 3d": 26, "Y 4d": 15, "P 3p": 12, "the rest": 7}, "states_at_the_fermi_level_per_eV_per_atom_of_its_element": {"Y 4d": 0.41, "Ni 3d": 1.38, "Rh 4d": 0.53, "P 3p": 0.22}}, "ground_state": {"method": "r²SCAN", "program": "our DFT code", "energy_above_hull_meV_per_atom": 63, "magnetic_order": "ferromagnetic", "kind_of_order_is_decided_in_this_method": false}, "notes_on_the_results": {"notes": ["Part of Y 4d lies far down, among the s bands, which pull its lower mark down to −8.5 eV, so that isn't given as a value.", "Within 1.5 eV of the Fermi level the density of states, per eV and atom and averaged over about 0.1 eV, is highest (1.08) at −1.25 eV. Within 1.5 eV of the Fermi level it is lowest (0.32) at +1.15 eV.", "The remaining notes are on the crystal's structure and ground state.", "The magnetic order is undecided, since the lowest states are too close to rank with confidence."]}, "run_times": {"this_property": ["Our DFT code, r²SCAN single point with density of states (10 atoms, 324 k-points, 1,792-point k-mesh for the density of states, spin-polarised): 40 s on 16 vCPUs (AMD EPYC)."]}}